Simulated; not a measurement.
{"material": "Pm-3m NbIr₃(111) on P-3m1 PtTe₂(0001)", "family": "joints between two conductors", "design": {"substrate": "PtTe2", "film": "NbIr3", "fit": 1}, "method": "One abrupt interface between two stoichiometric slabs in vacuum, at 0 K, with the film strained to the substrate. Indices are on the axes of each space group's standard setting. Each crystal was relaxed beforehand in r²SCAN+rVV10 in VASP. The learned potential PET-MAD ranked its faces and endings, and with D3 chose the arrangement, and but for magnetic metals and some other magnets set the film's thinning and inner displacements and each slab's far face, which DFT holds as they are. r²SCAN+rVV10 in our DFT code (PAW, 480 eV, dipole correction) relaxed up to 6 Å on each side of the interface, and the same atoms of each slab alone, for up to three pairs of endings. The values are those of the pair with the highest work of separation less the cost of its two cuts, which is the potential's less what the bare slabs gain in DFT.", "check_against_measurements": {"summary": "The works were compared with published values for 30 pairs. The 6 pairs of solid elements, whose values rest on estimated surface energies, were 0.27 J/m² off (root mean square), but the 24 of a metal on a carbide, nitride or boride, mostly measured as liquid drops and then raised by 28% (the median by which the solid metals' calculated surface energies exceed their liquids' measured surface tensions), were 1.3 J/m² too high on average, and their differences hardly beat predicting none (1.15 against 1.26 J/m²). The work functions of 41 faces, nearly all of elements, were 0.31 eV off, and 0.11 eV too low on average. Works between other compounds, and the distance, are unchecked. About a fifth of the library was added after this comparison: most of its magnets, ordered alloys and semimetals, every crystal of over 24 atoms, and those with Pr, Nd or a noble gas.", "properties": {"work of separation": {"bar": "missed, with an error in a change of 1.18 J/m², against a bar of 0.45 and 1.44 for predicting no change", "least_change_taken_as_resolved": "1.45 J/m²"}, "contact potential": {"bar": "missed, with an error in a change of 0.41 eV, against a bar of 0.30 and 0.82 for predicting no change", "least_change_taken_as_resolved": "0.45 eV"}}}, "warnings": ["Nothing tests how far the two crystals would react in time, or whether this interface could be grown. Other faces, endings or oxygen contents can give very different values."], "substrate": {"formula": "PtTe2", "space_group": "P-3m1", "lattice_lengths_A": [4.042, 4.042, 5.304], "face": "(0001)", "cells_in_the_ending": 1, "outer_planes_before_relaxing": "Te, Pt at 1.4 Å, Te at 2.7 Å", "on_the_relaxed_bare_face": "each element's outermost atom lies at a depth of 0.0 Å for Te and 1.4 Å for Pt", "bare_work_function_eV": 4.48}, "film": {"formula": "NbIr3", "space_group": "Pm-3m", "lattice_lengths_A": [3.888, 3.888, 3.888], "face": "(111)", "cells_in_the_ending": 1, "outer_planes_before_relaxing": "NbIr₃, NbIr₃ at 2.2 Å", "on_the_relaxed_bare_face": "each element's outermost atom lies at a depth of 0.0 Å for Ir and 0.0 Å for Nb", "note": "The lattice lengths are the unstrained crystal's, and the bare levels the strained film's.", "bare_work_function_eV": 5.44}, "fit": "4 cells of NbIr₃(111) on 7 of PtTe₂(0001), with [1-10] along [5-4-10], in 99.1 Å² and 159 atoms; the film is strained by −2.7% and −2.7% in the plane and +1.3% along its normal", "values": {"work_of_separation_J_per_m2": 1.9, "shortest_distance_across_A": 2.59, "contact_potential_eV": 0.95}, "standard_errors": {}, "definitions": {"work_of_separation_J_per_m2": "The energy to part the interface into two relaxed slabs, with the film still strained.", "shortest_distance_across_A": "The shortest distance between an atom of the substrate and one of the film.", "contact_potential_eV": "The film's work function less the substrate's, on the bare faces that join."}, "search": ["the learned potential PET-MAD, with D3's dispersion, relaxed 32 placings, and has a work of separation of 1.98 J/m² for this one", "PtTe₂ ends, before relaxing and in one cell of its face, in Te, Pt at 1.4 Å, Te at 2.7 Å", "NbIr₃ ends, before relaxing and in one cell of its face, in NbIr₃, NbIr₃ at 2.2 Å"], "other_endings": [], "bonding": "shortest distance across 2.59 Å (Ir–Te, the film's atom first); contacts within 1.17 times their covalent radii and 0.7 Å of both atoms' shortest: Ir–Te 12.1 per nm² at 2.59–3.15 Å, Nb–Te 3.0 per nm² at 2.83–2.84 Å", "structure": {"cell_A": [[-2.021, 10.503, 0.0], [-8.085, -7.002, 0.0], [0.0, 0.0, 40.32]], "symbols": "Te Pt Te Te Pt Te Te Pt Te Te Pt Te Te Pt Te Te Pt Te Te Pt Te Te Pt Te Te Pt Te Te Pt Te Te Pt Te Te Pt Te Te Pt Te Te Pt Te Te Pt Te Te Pt Te Te Pt Te Te Pt Te Te Pt Te Te Pt Te Te Pt Te Nb Ir Ir Ir Nb Ir Ir Ir Nb Ir Ir Ir Nb Ir Ir Ir Nb Ir Ir Ir Nb Ir Ir Ir Nb Ir Ir Ir Nb Ir Ir Ir Nb Ir Ir Ir Nb Ir Ir Ir Nb Ir Ir Ir Nb Ir Ir Ir Nb Ir Ir Ir Nb Ir Ir Ir Nb Ir Ir Ir Nb Ir Ir Ir Nb Ir Ir Ir Nb Ir Ir Ir Nb Ir Ir Ir Nb Ir Ir Ir Nb Ir Ir Ir Nb Ir Ir Ir Nb Ir Ir Ir Nb Ir Ir Ir", "substrate_atoms": 63, "positions_from_the_learned_potential_A": [[-4.05, -2.34, 6.57], [-6.07, -3.51, 7.95], [-6.07, -1.17, 9.31], [-4.04, -2.33, 11.96], [-6.06, -3.5, 13.32], [-6.06, -1.17, 14.68], [-4.06, -2.3, 17.28], [-6.09, -3.52, 18.61], [-6.05, -1.17, 20.23], [-6.07, 1.16, 6.57], [-8.09, -0.0, 7.95], [-8.09, 2.33, 9.31], [-6.06, 1.17, 11.96], [-8.08, -0.0, 13.32], [-8.08, 2.33, 14.68], [-6.08, 1.14, 17.28], [-8.09, 0.04, 18.61], [-8.04, 2.55, 20.06], [-2.03, 1.16, 6.57], [-4.05, -0.0, 7.95], [-4.05, 2.33, 9.31], [-2.02, 1.17, 11.96], [-4.04, -0.0, 13.32], [-4.04, 2.33, 14.68], [-2.01, 1.16, 17.19], [-4.0, -0.01, 18.61], [-3.98, 2.32, 19.91], [-4.05, 4.66, 6.57], [-6.07, 3.5, 7.95], [-6.07, 5.83, 9.31], [-4.04, 4.67, 11.96], [-6.06, 3.5, 13.32], [-6.06, 5.83, 14.68], [-4.04, 4.67, 17.17], [-6.05, 3.51, 18.55], [-6.1, 5.79, 19.91], [-8.09, 4.66, 6.57], [-2.02, 10.5, 7.95], [-8.09, -4.67, 9.31], [-8.08, 4.67, 11.96], [0.0, 0.0, 13.32], [-8.08, -4.67, 14.68], [-8.1, 4.68, 17.19], [-8.08, -7.0, 18.53], [-8.29, -4.74, 20.07], [-8.09, -2.34, 6.57], [-2.02, 3.5, 7.95], [-2.03, 5.83, 9.31], [-8.08, -2.33, 11.96], [-2.02, 3.5, 13.32], [-2.02, 5.83, 14.68], [-8.04, -2.33, 17.28], [-2.02, 3.52, 18.55], [-2.03, 5.9, 19.91], [-2.03, 8.16, 6.57], [-4.05, 7.0, 7.95], [-2.03, -1.17, 9.31], [-2.02, 8.17, 11.96], [-4.04, 7.0, 13.32], [-2.02, -1.17, 14.68], [-2.0, 8.18, 17.19], [-4.04, 7.0, 18.55], [-1.84, -1.31, 20.06], [-5.03, 1.74, 33.75], [-8.05, 5.22, 33.71], [-7.55, 2.64, 33.71], [-5.57, 4.36, 33.71], [-7.06, 4.08, 31.55], [-4.03, 0.58, 31.5], [-4.53, 3.2, 31.5], [-6.55, 1.45, 31.5], [-8.07, 1.16, 29.24], [-6.05, 2.91, 29.24], [-5.54, 0.29, 29.24], [-8.57, 3.79, 29.24], [-5.03, 1.74, 27.01], [-8.07, 5.24, 26.97], [-7.56, 2.62, 26.97], [-5.54, 4.37, 26.97], [-7.06, 4.07, 24.64], [-4.02, 0.59, 24.72], [-4.53, 3.2, 24.71], [-6.55, 1.44, 24.72], [-8.08, 1.14, 22.49], [-6.06, 2.92, 22.51], [-6.53, 5.56, 22.45], [-8.57, 3.8, 22.46], [-6.04, 7.0, 33.75], [-7.04, -0.03, 33.71], [-6.54, -2.61, 33.71], [-4.56, -0.89, 33.71], [-6.05, -1.17, 31.55], [-5.04, 5.83, 31.5], [-3.52, -2.05, 31.5], [-5.54, -3.8, 31.5], [-7.06, -4.09, 29.24], [-5.04, -2.34, 29.24], [-6.55, 5.54, 29.24], [-7.56, -1.46, 29.24], [-6.05, 7.0, 27.01], [-7.06, -0.0, 26.97], [-6.55, -2.63, 26.97], [-4.53, -0.88, 26.97], [-6.05, -1.17, 24.66], [-5.03, 5.82, 24.71], [-3.52, -2.04, 24.72], [-5.53, -3.81, 24.72], [-7.02, -4.09, 22.49], [-5.02, -2.32, 22.48], [-5.56, 0.29, 22.48], [-7.55, -1.48, 22.48], [-9.08, -1.76, 33.75], [-4.01, 8.73, 33.71], [-3.51, 6.14, 33.71], [-1.52, 7.86, 33.71], [-3.02, 7.58, 31.55], [-8.07, -2.92, 31.5], [-8.57, -0.3, 31.5], [-2.51, 4.96, 31.5], [-4.03, 4.66, 29.24], [-2.0, 6.41, 29.24], [-1.5, 3.79, 29.24], [-4.53, 7.29, 29.24], [-9.08, -1.75, 27.01], [-4.02, 8.75, 26.97], [-3.52, 6.12, 26.97], [-9.58, 0.87, 26.97], [-3.02, 7.59, 24.64], [-8.06, -2.92, 24.72], [-8.58, -0.3, 24.72], [-2.51, 4.95, 24.71], [-4.02, 4.66, 22.52], [-1.99, 6.39, 22.45], [-2.5, 9.03, 22.46], [-4.51, 7.3, 22.51], [-10.09, 3.49, 33.75], [-3.0, 3.47, 33.71], [-2.5, 0.89, 33.71], [-0.51, 2.61, 33.71], [-2.01, 2.33, 31.55], [-9.08, 2.33, 31.5], [-7.56, -5.55, 31.5], [-1.5, -0.3, 31.5], [-3.01, -0.59, 29.24], [-0.99, 1.16, 29.24], [-2.51, 9.04, 29.24], [-3.52, 2.04, 29.24], [-10.09, 3.5, 27.01], [-3.02, 3.49, 26.97], [-2.5, 0.87, 26.97], [-8.57, -4.38, 26.97], [-1.99, 2.33, 24.64], [-9.08, 2.32, 24.69], [-7.55, -5.55, 24.69], [-1.5, -0.29, 24.69], [-3.02, -0.56, 22.49], [-1.0, 1.16, 22.46], [-1.49, 3.76, 22.5], [-3.55, 2.04, 22.45]], "relaxed_positions_A": [[-4.05, -2.34, 6.57], [-6.07, -3.51, 7.95], [-6.07, -1.17, 9.31], [-4.04, -2.33, 11.96], [-6.06, -3.5, 13.32], [-6.06, -1.17, 14.68], [-4.05, -2.29, 17.28], [-6.06, -3.53, 18.58], [-6.06, -1.17, 20.25], [-6.07, 1.16, 6.57], [-8.09, -0.0, 7.95], [-8.09, 2.33, 9.31], [-6.06, 1.17, 11.96], [-8.08, 0.0, 13.32], [-8.08, 2.33, 14.68], [-6.09, 1.14, 17.28], [-8.1, 0.01, 18.58], [-8.04, 2.57, 20.09], [-2.03, 1.16, 6.57], [-4.05, -0.0, 7.95], [-4.05, 2.33, 9.31], [-2.02, 1.17, 11.96], [-4.04, 0.0, 13.32], [-4.04, 2.33, 14.68], [-2.03, 1.13, 17.2], [-4.01, 0.01, 18.59], [-4.02, 2.32, 19.9], [-4.05, 4.66, 6.57], [-6.07, 3.5, 7.95], [-6.07, 5.83, 9.31], [-4.04, 4.67, 11.96], [-6.06, 3.5, 13.32], [-6.06, 5.83, 14.68], [-4.04, 4.67, 17.16], [-6.06, 3.53, 18.53], [-6.09, 5.82, 19.9], [-8.09, 4.66, 6.57], [-2.02, 10.5, 7.95], [-8.09, -4.67, 9.31], [-8.08, 4.67, 11.96], [0.0, 0.0, 13.32], [-8.08, -4.67, 14.68], [-8.12, 4.69, 17.2], [-8.08, -7.0, 18.53], [-8.31, -4.75, 20.09], [-8.09, -2.34, 6.57], [-2.02, 3.5, 7.95], [-2.03, 5.83, 9.31], [-8.08, -2.33, 11.96], [-2.02, 3.5, 13.32], [-2.02, 5.83, 14.68], [-8.04, -2.36, 17.28], [-2.04, 3.5, 18.54], [-2.01, 5.87, 19.89], [-2.03, 8.16, 6.57], [-4.05, 7.0, 7.95], [-2.03, -1.17, 9.31], [-2.02, 8.17, 11.96], [-4.04, 7.0, 13.32], [-2.02, -1.17, 14.68], [-1.99, 8.19, 17.2], [-4.02, 6.98, 18.53], [-1.84, -1.33, 20.08], [-5.04, 1.74, 33.78], [-8.06, 5.22, 33.74], [-7.56, 2.64, 33.74], [-5.57, 4.36, 33.74], [-7.07, 4.08, 31.58], [-4.03, 0.57, 31.54], [-4.54, 3.2, 31.54], [-6.55, 1.45, 31.54], [-8.07, 1.16, 29.27], [-6.05, 2.91, 29.27], [-5.55, 0.28, 29.27], [-8.58, 3.78, 29.27], [-5.04, 1.75, 27.05], [-8.07, 5.24, 26.99], [-7.57, 2.62, 26.99], [-5.55, 4.37, 26.99], [-7.07, 4.08, 24.63], [-4.03, 0.58, 24.76], [-4.54, 3.21, 24.73], [-6.56, 1.45, 24.74], [-8.08, 1.13, 22.52], [-6.06, 2.91, 22.51], [-6.54, 5.56, 22.45], [-8.58, 3.8, 22.46], [-6.05, 6.99, 33.78], [-7.05, -0.03, 33.74], [-6.55, -2.61, 33.74], [-4.56, -0.89, 33.74], [-6.05, -1.17, 31.58], [-5.04, 5.83, 31.54], [-3.53, -2.05, 31.54], [-5.54, -3.8, 31.54], [-7.06, -4.09, 29.27], [-5.04, -2.34, 29.27], [-6.56, 5.53, 29.27], [-7.57, -1.47, 29.27], [-6.05, 7.0, 27.05], [-7.06, -0.0, 26.99], [-6.56, -2.63, 26.99], [-4.53, -0.89, 26.99], [-6.05, -1.17, 24.63], [-5.04, 5.83, 24.73], [-3.53, -2.04, 24.75], [-5.54, -3.8, 24.76], [-7.03, -4.08, 22.52], [-5.02, -2.33, 22.48], [-5.56, 0.3, 22.49], [-7.57, -1.48, 22.48], [-9.08, -1.76, 33.78], [-4.02, 8.72, 33.74], [-3.51, 6.14, 33.74], [-1.53, 7.86, 33.74], [-3.02, 7.58, 31.58], [-8.07, -2.93, 31.54], [-8.58, -0.3, 31.54], [-2.51, 4.95, 31.54], [-4.03, 4.66, 29.27], [-2.01, 6.41, 29.27], [-1.5, 3.78, 29.27], [-4.54, 7.28, 29.27], [-9.08, -1.76, 27.05], [-4.03, 8.74, 26.98], [-3.52, 6.12, 26.99], [-9.59, 0.87, 26.99], [-3.02, 7.58, 24.63], [-8.06, -2.93, 24.74], [-8.58, -0.3, 24.75], [-2.52, 4.95, 24.73], [-4.03, 4.67, 22.55], [-2.0, 6.38, 22.43], [-2.51, 9.03, 22.45], [-4.53, 7.3, 22.5], [-10.09, 3.49, 33.78], [-3.01, 3.47, 33.74], [-2.5, 0.89, 33.74], [-0.52, 2.61, 33.74], [-2.01, 2.33, 31.58], [-9.09, 2.33, 31.54], [-7.57, -5.55, 31.54], [-1.5, -0.3, 31.54], [-3.02, -0.59, 29.27], [-1.0, 1.16, 29.27], [-2.51, 9.04, 29.27], [-3.53, 2.03, 29.27], [-10.09, 3.5, 27.04], [-3.02, 3.49, 26.99], [-2.51, 0.87, 26.99], [-8.58, -4.38, 26.98], [-2.01, 2.32, 24.63], [-9.09, 2.32, 24.7], [-7.56, -5.55, 24.71], [-1.51, -0.29, 24.71], [-3.04, -0.56, 22.53], [-1.01, 1.16, 22.45], [-1.49, 3.78, 22.51], [-3.55, 2.05, 22.44]], "largest_force_eV_per_A": 0.018}, "run_times": ["structure search with the learned potential PET-MAD and D3 (159 atoms): 263 s on 16 vCPUs (AMD EPYC).", "r²SCAN+rVV10 relaxation of a slab in our DFT code, 3 runs (63 to 159 atoms): 118 to 508 s each on 16 vCPUs (Intel Xeon).", "r²SCAN+rVV10 single point of a slab in our DFT code (159 atoms): 452 s on 60 vCPUs (Intel Xeon).", "r²SCAN+rVV10 single point of a slab in our DFT code, 2 runs (63 to 96 atoms): 135 to 146 s each on 16 vCPUs (Intel Xeon)."]}